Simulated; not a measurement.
{"formula": "Ta2O5", "space_group": "C2/c", "property": "point defect", "of": {"defect": "B on Ta's site"}, "method": {"name": "r²SCAN supercell at one k-point, searched from several starting structures in PBEsol, corrected for its size, and set against HSE06's band edges, with the energies of the states that are stable or nearly so from a larger supercell of 168 atoms", "program": "VASP 6.6.1, with our DFT code for the band edges and the permittivity, and pydefect 0.10.1 for the correction", "known_error": "This sort of defect wasn't checked systematically, but donors' levels deeper than 0.1 eV were 0.4 eV from measured ones on average, and anion vacancies' 0.6 eV; formation energies were 0.5 eV off for Schottky and Frenkel pairs, nearly all in halides, and a like calculation of neutral oxygen vacancies was 0.8 eV off; those tests had no larger supercell."}, "notes": ["Charges from +4 to −2 were calculated, in a supercell of 70 atoms whose images lie 9.7 Å apart. There, at one mean-value k-point, away from Γ, VASP relaxed 87 defect structures with PBEsol, and then, with r²SCAN, the best at each charge that the defect held. A relaxation stops, often at its first step in the second functional, once it is predicted to gain under 4 meV more in the first or 8 meV in the second, and that gain is counted. One that runs out of steps may have up to 50 meV left. The size correction (after Kumagai and Oba) uses a static permittivity of 20 to 47 by axis.", "The remaining notes are on the crystal's structure and ground state.", "In a wide-gap oxide of Ti, V, Nb, Ta, Mo or W, the gap in r²SCAN is typically 0 to 15% below the measured edge of absorption, by our tests."], "caution": "Some of these results are doubtful; see the notes after them.", "structure": {"cell": {"a": 12.82, "b": 4.867, "c": 5.534, "beta": 103.83}, "sites": [["Ta", "8f", 0.1403, 0.2463, 0.2653], ["O", "4e", 0, 0.1032, 0.25], ["O", "8f", 0.1103, 0.4452, 0.975], ["O", "8f", 0.2049, 0.0707, 0.6276]], "relaxed_in": "r²SCAN", "starting_structure": "a calculated one from the Open Quantum Materials Database"}, "values": {"host_band_gap_eV": 4.69, "stable_charges": null, "transition_levels": [{"charges": "+4/+3", "above_valence_band_eV": 0.19, "below_conduction_band_eV": 4.5}, {"charges": "+3/+2", "above_valence_band_eV": 1.12, "below_conduction_band_eV": 3.57}, {"charges": "+2/+1", "above_valence_band_eV": 1.15, "below_conduction_band_eV": 3.54}, {"charges": "+1/0", "above_valence_band_eV": null, "below_conduction_band_eV": null}, {"charges": "0/-2", "above_valence_band_eV": null, "below_conduction_band_eV": null}], "formation_energy_with_fermi_level_at_valence_band_top_eV": {"+4": 0.12, "+3": 0.31, "+2": 1.43, "+1": 2.58, "0": null, "-1": 5.86, "-2": 7.04}, "formation_energy_with_fermi_level_in_mid_gap_eV": 2.35, "growth_for_these_energies": {"favours_the_defect": "most", "chemical_potentials_from_elements_at_0_K_eV": {"B": -5.12, "Ta": -8.07}, "in_equilibrium_with": ["O₂ gas at 1000 K and 1 bar", "solid TaBO₄ from the Materials Project"]}, "unpaired_electrons": {"+4": 0, "+3": 1, "+2": 0, "+1": 1, "0": 0, "-2": 0}}, "ground_state": {"method": "r²SCAN", "program": "our DFT code", "energy_above_hull_meV_per_atom": 0, "magnetic_order": "none"}, "notes_on_the_results": {"notes": ["Aligned by the mean electrostatic potential, HSE06's valence-band top lies 0.72 eV below r²SCAN's, and its conduction-band bottom 0.33 eV above r²SCAN's, whose gap is 3.64 eV with the supercell's settings. These values leave out spin–orbit coupling, which narrows the ground state's gap by 0.04 eV. Unless it is said below, a deep level stays put while those edges move, so its depth changes by that edge's shift.", "With r²SCAN, VASP also relaxed the states that are stable or nearly so in a larger supercell, of 168 atoms whose images lie 12.8 Å apart, and corrected them likewise. That changed their energies by +0.65 eV at +4, +0.25 eV at +3, +0.08 eV at +2, +0.06 eV at +1, +0.04 eV at 0, +0.03 eV at −1 and +0.11 eV at −2. The results include those changes, while the structures, the relaxation that follows a capture and any other state's energy are the first cell's. Counting from the valence-band top, the first cell alone gave (+4/+3) at 0.59 eV; (+3/+1) at 1.23 eV; (+1/−2) at 1.47 eV. Not all of that is settled. A still larger cell might move (+4/+3), (+3/+2) and the formation energy by up to as much again, either way.", "At a charge of −2, it has 3 O at 1.35 to 1.40 Å, where Ta had 6 O at 1.84 to 2.15 Å (of which 3 O are now 2.97 to 3.18 Å away), and lies 1.1 Å off the site. At a charge of +1, with one unpaired electron and 83% of the atoms' spin on two O, it has 4 O at 1.44 to 1.62 Å, where Ta had 6 O at 1.84 to 2.15 Å (of which 2 O are now 2.46 to 2.77 Å away), and lies 0.9 Å off the site, and one O atom has moved 1.6 Å towards the defect's site, and two O have formed a bond of 1.34 Å. At a charge of +2, it has 4 O at 1.39 to 2.03 Å, where Ta had 6 O at 1.84 to 2.15 Å (of which 2 O are now 2.67 to 2.78 Å away), and lies 1.2 Å off the site, and one O atom has moved 1.7 Å off its site, and two O have formed a bond of 1.45 Å. At a charge of +3, with one unpaired electron and 79% of the atoms' spin on two O, it has 3 O at 1.37 to 1.42 Å, where Ta had 6 O at 1.84 to 2.15 Å (of which 3 O are now 2.51 to 2.91 Å away), and lies 1.4 Å off the site, and one O atom has moved 1.7 Å off its site, and two O have formed a bond of 1.32 Å. At a charge of +4, it has 4 O at 1.46 to 1.54 Å, where Ta had 6 O at 1.84 to 2.15 Å (of which 3 O are now 2.48 to 3.42 Å away), and lies 1.7 Å off the site, and one O atom has moved 1.8 Å off its site, and two O have formed a bond of 1.28 Å.", "The following capture's numbers are only for information, and aren't settled, since the energy of one of its two charges isn't. At a charge of +1 the defect can capture an electron from the conduction-band bottom, which frees 2.75 eV. The atoms then move, by 3.2 amu^½ Å in mass-weighted distance, and give 1.33 eV to phonons, so the emission peaks at 1.42 eV. Of that relaxation, 0.33 eV is the correction for the cell's size, mostly for the ions' polarisation beyond it. The motion and its forces are only those within the cell. By the forces that set off that motion, the phonons' mean energy is 92 meV, and so the Huang–Rhys factor is 14. That makes the band 0.82 eV wide at half its height in the cold, and 0.85 eV at 300 K. The two states' parabolas cross 0.38 eV up, which is the classical barrier to capture without light. Any error in HSE06's gap passes into these energies. This capture is at the level (+1/0), 1.95 eV above the valence-band top and 2.75 eV below the conduction-band bottom. That isn't among the levels above, since the state at a charge of 0 misses being stable by 0.46 eV where it comes nearest. In that state, it has 4 O at 1.47 to 1.51 Å, where Ta had 6 O at 1.84 to 2.15 Å (of which 2 O are now 2.42 to 2.81 Å away), and lies 0.8 Å off the site, and one O atom has moved 1.6 Å towards the defect's site, and two O have formed a bond of 1.46 Å.", "That near the valence-band top, and at so high a charge, (+4/+3) may not lie in the gap at all, given the error of the correction for the cell's size.", "The closed shell at a charge of 0 came out unstable beside a stable open one, from whose structure it wasn't started. So a lower form or spin of it may have been missed, and its energy and levels aren't settled.", "These numbers aren't settled, and are only for information. The charges that came out stable are +4, +3, +2, +1 and −2. With the Fermi level at the valence-band top, the formation energy came out at 4.53 eV at a charge of 0. Counted from the valence-band top, the runs put the level (+1/−2) at 1.49 eV.", "O₂ is taken as no richer than at 1000 K and 1 bar, and all else is at 0 K. With the Fermi level less than 1.17 eV below the conduction-band bottom its energy is below zero, so it would form until it had pushed the Fermi level back.", "The level (+4/+3) lies inside r²SCAN's own valence band, and would leave the gap if it moved with that edge to HSE06's. By this method, the last hole at a charge of +4 is bound hardly more deeply, if at all, than one that traps itself in the perfect crystal, which gains 0.51 eV with its self-interaction avoided. So it may belong or pass to the host, and that charge may not be stable. The charge +2 is stable by only 0.02 eV, which is within this method's error, so it may not be stable at all. This B has no valence electron left to give once the defect's charge is −2, so at +2 and +4 the further holes are on the host's atoms. Only the nearest neighbours are listed, so longer bonds may be left out. In such a compound of Ta, HSE06's gap may be too wide as well as too narrow, and the levels' depths err with it. The edges' error also passes into the formation energies of charged states, and of those with a shallow or localised carrier.", "This defect has no settled list of stable charges in r²SCAN, HSE06 or DD-RSH-CAM, so the functionals aren't compared on those, or on whether it has donor or acceptor levels. Of the levels that can be compared, (+4/+3) differs most: r²SCAN, HSE06 and DD-RSH-CAM put it 4%, 9% and 19% of the way up their gaps, and differ by 15% of the gap. Levels that aren't settled in r²SCAN, HSE06 or DD-RSH-CAM are left out of this comparison, and the functionals may differ more on those. These results aren't independent: each hybrid starts from r²SCAN's structures and spins and tries no other charge, and r²SCAN takes HSE06's band edges.", "Across a series of dopants on Ta's site in this crystal, r²SCAN, HSE06 and DD-RSH-CAM mostly agree on the trend of the levels that all three give as values. Among 12 dopants, 37 pairs of those levels have the same charges and lie at least 5% of the gap apart in some functional, and all three put 31 of these pairs in the same order. That leaves out any level that one of them doesn't settle, on which they may agree less. On whether a dopant can turn positive, negative, both or neither anywhere in the gap, they agree for 11 of the 12 whose stable charges all three give."]}, "run_times": {"this_property": ["Our DFT code, r²SCAN single point (14 atoms, 60 k-points): 4 s on 4 vCPUs (AMD EPYC).", "Our DFT code, HSE06 single point with band energies (14 atoms, 36 k-points, bands at 7 k-points): 61 s on 16 vCPUs (AMD EPYC).", "Our DFT code, r²SCAN single point with band energies (14 atoms, 120 k-points, bands at 4 k-points): 8 s on 4 vCPUs (AMD EPYC).", "Our DFT code, r²SCAN DFPT Γ-point phonons, permittivity and Born charges with their ground state (14 atoms, 60 k-points, further k-points of its own for the field's response): 23 s on 16 vCPUs (AMD EPYC).", "pydefect, finite-size charge corrections, 78 runs: 2 to 4 s each on 4 vCPUs, summing to 3.1 min.", "Its runs, timed or not, include those on the perfect crystal, and any on an element, but not those behind its hull of competing phases."]}}